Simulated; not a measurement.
{"formula": "As2Te3", "space_group": "C2/m", "property": "point defect", "of": {"defect": "Mg on As's site", "site": ["As", "4i", 0.295, 0, 0.8586]}, "method": {"name": "r²SCAN+rVV10 supercell at one k-point, searched from several starting structures in PBEsol, corrected for its size, and set against HSE06's band edges, with the energies of the states that are stable or nearly so from a larger supercell of 100 atoms", "program": "VASP 6.6.1, with our DFT code for the band edges and the permittivity, and pydefect 0.10.1 for the correction", "known_error": "Twenty-four acceptors' levels were 0.26 eV from measured ones on average, and mostly too deep; formation energies were 0.5 eV off for Schottky and Frenkel pairs, nearly all in halides, and a like calculation of neutral oxygen vacancies was 0.8 eV off; those tests had no larger supercell, with which 21 acceptors' error fell from 0.22 to 0.16 eV."}, "notes": ["Only the nearest neighbours are listed, so longer bonds may be left out. An element's sites are numbered in the order in which the structure lists them.", "The remaining notes are on the crystal's structure and ground state.", "Without spin–orbit coupling, a narrow gap in r²SCAN+rVV10 of a compound of Sb, Te, Hg or Tl can be too wide as well as too narrow.", "With spin–orbit coupling a gap in r²SCAN+rVV10 is usually too narrow, so it needn't be nearer the real one than the gap without."], "structure": {"cell": {"a": 14.624, "b": 4.022, "c": 9.994, "beta": 94.77}, "sites": [["As", "4i", 0.1179, 0, 0.4386], ["As", "4i", 0.295, 0, 0.8586], ["Te", "4i", 0.1284, 0, 0.9681], ["Te", "4i", 0.2787, 0, 0.336], ["Te", "4i", 0.465, 0, 0.712]], "relaxed_in": "r²SCAN+rVV10", "starting_structure": "a measured one from the Crystallography Open Database"}, "values": {"host_band_gap_eV": 0.76, "stable_charges": [0, -1], "transition_levels": [{"charges": "0/-1", "above_valence_band_eV": 0.0, "below_conduction_band_eV": 0.76, "kind": "shallow acceptor"}], "formation_energy_with_fermi_level_at_valence_band_top_eV": {"+1": 1.02, "0": 0.77, "-1": 0.77}, "formation_energy_with_fermi_level_in_mid_gap_eV": 0.39, "growth_for_these_energies": {"favours_the_defect": "most", "chemical_potentials_from_elements_at_0_K_eV": {"Mg": -2.12, "As": 0.0}, "in_equilibrium_with": ["elemental As", "solid MgTe₂ from the Materials Project"]}}, "ground_state": {"method": "r²SCAN+rVV10", "program": "our DFT code", "energy_above_hull_meV_per_atom": 0, "magnetic_order": "none"}, "notes_on_the_results": {"notes": ["Charges from +1 to −1 were calculated, in a supercell of 50 atoms whose images lie 10.0 Å apart. There, at one mean-value k-point, away from Γ, VASP relaxed 26 defect structures with PBEsol, and then, with r²SCAN+rVV10, the best at each charge that the defect held. A relaxation stops, often at its first step in the second functional, once it is predicted to gain under 4 meV more in the first or 8 meV in the second, and that gain is counted. One that runs out of steps may have up to 50 meV left. The size correction (after Kumagai and Oba) uses a static permittivity of 21 to 137 by axis. Each of two sites of As had its own search through the charges. The numbers here are for the site As2, on which the defect costs least in r²SCAN+rVV10, to within 0.05 eV, at a charge of −1.", "Aligned by the mean electrostatic potential, HSE06's valence-band top lies 0.13 eV below r²SCAN+rVV10's, and its conduction-band bottom 0.11 eV above r²SCAN+rVV10's, whose gap is 0.52 eV with the supercell's settings. These values leave out spin–orbit coupling, which narrows the ground state's gap by 0.14 eV. Unless it is said below, a deep level stays put while those edges move, so its depth changes by that edge's shift.", "With r²SCAN+rVV10, VASP also relaxed the states that are stable or nearly so in a larger supercell, of 100 atoms whose images lie 14.6 Å apart, and corrected them likewise. That changed their energies by +0.25 eV at +1 and +0.16 eV at −1. The results include those changes, while the structures and any other state's energy are the first cell's. Counting from the valence-band top, the first cell alone gave (0/−1) shallow, under 0.01 eV from the valence-band top by a hydrogen-like model. A still larger cell might move the formation energy by up to as much again, either way.", "The level (0/−1) is shallow: no deeper state of its hole was found by a search that began in PBEsol, and a hydrogen-like model with a calculated band mass of 0.21 free-electron masses binds it by under 0.01 eV. No positive state was found to be stable in the gap (though the crossing (+1/−1) lies only 0.12 eV inside the valence band).", "At a charge of −1, it has 6 Te at 2.88 to 2.96 Å, where As had 6 Te at 2.75 to 2.99 Å.", "At a charge of +1 it or the atoms near it can rearrange, but the best such structure that was found misses being stable by 0.25 eV where it comes nearest: it has 6 Te at 2.83 to 2.98 Å, where As had 6 Te at 2.75 to 2.99 Å, and lies 0.5 Å off the site.", "The levels on the other site are only for information, and are from r²SCAN+rVV10's energies in the first supercell, counted from HSE06's valence-band top. On As1 it costs 0.34 eV more in mid-gap, and has (0/−1) shallow, under 0.01 eV from the valence-band top by a hydrogen-like model."]}, "run_times": {"this_property": ["Our DFT code, r²SCAN single point, 2 runs (10 atoms): 6 s (40 k-points) and 16 s (120 k-points) on 4 vCPUs.", "Our DFT code, r²SCAN single point with band energies, 2 runs (10 atoms, 96 k-points): 3 s (bands at 26 k-points) and 3 s (bands at 141 k-points) on one H100 GPU.", "Our DFT code, r²SCAN single point with band energies, 2 runs (10 atoms, 96 k-points): 7 s (bands at 86 k-points) and 7 s (bands at 70 k-points) on 16 vCPUs (AMD EPYC).", "Our DFT code, r²SCAN single point with band energies (10 atoms, 81 k-points, bands at 4 k-points): 10 s on 4 vCPUs (Intel Xeon 6975P-C).", "Our DFT code, HSE06 single point with band energies (10 atoms, 60 k-points, bands at 12 k-points): 4.5 min on 16 vCPUs (AMD EPYC).", "Our DFT code, r²SCAN DFPT Γ-point phonons, permittivity and Born charges with their ground state (10 atoms, 120 k-points, 1,120-point k-mesh for the density and further k-points of its own for the field's response): 12 s on one H100 GPU.", "pydefect, finite-size charge corrections, 26 runs: 2 to 5 s each on 4 vCPUs, summing to 70 s.", "Its runs, timed or not, include those on the perfect crystal, and any on an element, but not those behind its hull of competing phases."]}}